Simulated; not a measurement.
{"formula": "C2H4N4O3S", "space_group": "P2_1/c", "property": "relaxed structure and formation energy", "method": {"name": "r²SCAN+rVV10", "program": "dft", "known_error": "On molecular and organic crystals with hydrogen in our tests, none with a Hubbard U, it put 14 formation energies 0.1 eV per atom below their measured enthalpies, and made volumes 5% too small, on average. Its competing phases and elements may have used any of our builds. Put on one zero, their energies agreed within 0.13 meV per atom in nine of ten, but about one magnetic run in fifty ended in another state."}, "notes": ["The hull is built from a list of measured and predicted phases of these elements, in the same method. Most of those were relaxed by a learned potential and then loosely by DFT, which in a few left the potential's cell as it was.", "The formation energy leaves out zero-point energy, which matters with so much hydrogen, and in our tests those of compounds rich in N–H bonds lay 0.06 to 0.19 eV per atom below their measured enthalpies.", "The cohesive energy is relative to free atoms, and not to free molecules.", "An organic compound can lie far above the hull and still keep, since its bonds change only over high barriers.", "The groups are judged by their atoms' distances, and leave out bonds to metals.", "A label such as C1 counts that element's sites, in the structure's order.", "The formation energy is relative to graphite, H₂ molecules, O₂ molecules, N₂ molecules and orthorhombic S₈.", "Our list of phases has no other structure of this formula, so none was compared.", "In a crystal of molecules, the gap in r²SCAN+rVV10 was typically 35 to 45% narrower than by G₀W₀ in our tests."], "structure": {"cell": {"a": 6.519, "b": 8.329, "c": 10.781, "beta": 101.46}, "sites": [["C", "4e", 0.0468, 0.204, 0.2842], ["C", "4e", 0.2556, 0.1559, 0.491], ["H", "4e", 0.0508, 0.6955, 0.3093], ["H", "4e", 0.2804, 0.0932, 0.0145], ["H", "4e", 0.3746, -0.0127, 0.6233], ["H", "4e", 0.4378, 0.1853, 0.6678], ["O", "4e", 0.2469, 0.7148, 0.5018], ["O", "4e", 0.3887, 0.5318, 0.6356], ["O", "4e", 0.4194, 0.7168, 0.1875], ["N", "4e", 0.1061, 0.1619, 0.8396], ["N", "4e", 0.2239, 0.19, 0.9564], ["N", "4e", 0.3501, 0.6761, 0.6071], ["N", "4e", 0.3665, 0.1066, 0.5994], ["S", "4e", 0.1296, 0.0331, 0.3703]], "relaxed_in": "r²SCAN+rVV10", "before_relaxation": {"source": "a measured one from the Crystallography Open Database", "space_group": "P2_1/c", "cell": {"a": 6.69, "b": 8.377, "c": 10.973, "beta": 103.3}, "sites": [["C", "4e", 0.0456, 0.2009, 0.2857], ["C", "4e", 0.2547, 0.1579, 0.4912], ["H", "4e", 0.0369, 0.6942, 0.2949], ["H", "4e", 0.2691, 0.1126, 0], ["H", "4e", 0.3784, 0.0096, 0.6167], ["H", "4e", 0.4216, 0.1789, 0.6555], ["O", "4e", 0.2432, 0.7121, 0.5006], ["O", "4e", 0.3856, 0.5333, 0.6353], ["O", "4e", 0.4185, 0.7155, 0.1835], ["N", "4e", 0.1029, 0.1629, 0.8383], ["N", "4e", 0.222, 0.191, 0.9554], ["N", "4e", 0.3476, 0.6759, 0.6055], ["N", "4e", 0.3642, 0.1099, 0.6004], ["S", "4e", 0.1303, 0.033, 0.3727]]}}, "values": {"formation_energy_eV_per_atom": -0.207, "energy_above_hull_meV_per_atom": 451, "cohesive_energy_eV_per_atom": 4.18, "band_gap_eV": 3.41, "gap_is_direct": true, "least_direct_gap_eV": 3.41, "density_g_per_cm3": 1.9, "volume_Å3_per_atom": 10.24, "magnetic_order": "none", "covalent_groups_of_non_metals_per_formula_unit": {"C2H4N3S": 1, "NO3": 1}, "dimensions_of_bonding": 0, "is_polar": false, "nearest_neighbours_Å": {"H–N": 1.03, "C–H": 1.08, "O–N": 1.24, "C–N": 1.29, "C–S": 1.73}, "neighbours": {"C1": "1 H at 1.08 Å, 1 N at 1.29 Å and 1 S at 1.73 Å (N–C–S 116°)", "C2": "2 N at 1.31 and 1.34 Å (125° apart) and 1 S at 1.73 Å", "H1": "1 C at 1.08 Å", "H2": "1 N at 1.04 Å, facing 1 O at 1.71 Å (N–H···O 167°)", "H3 and H4": "1 N at 1.03 Å, facing 1 O at 1.84 Å (N–H···O 167 to 171°)", "O1, O2 and O3": "1 N at 1.24 to 1.26 Å", "N1": "1 C at 1.29 Å and 1 N at 1.36 Å (C–N–N 110°)", "N2": "1 H at 1.04 Å, 1 C at 1.34 Å and 1 N at 1.36 Å (C–N–N 117°)", "N3": "3 O (1 at 1.24, 1 at 1.25 and 1 at 1.26 Å)", "N4": "2 H at 1.03 Å (116° apart) and 1 C at 1.31 Å", "S": "2 C at 1.73 Å (88° apart)"}, "lowest_mixture_of_other_formulas": [{"formula": "C3H3O3N3", "space_group": "C2/c", "share_of_atoms": 0.571, "formation_energy_eV_per_atom": -0.711, "structure_is_from": "the Materials Project"}, {"formula": "(NH4)2SO4", "space_group": "Pna2_1", "share_of_atoms": 0.268, "formation_energy_eV_per_atom": -0.92, "structure_is_from": "the Materials Project"}, {"formula": "N2", "space_group": "P4_2/mnm", "share_of_atoms": 0.107, "formation_energy_eV_per_atom": -0.047, "structure_is_from": "the Materials Project"}, {"formula": "S", "share_of_atoms": 0.054}], "energy_above_that_mixture_meV_per_atom": 451}, "measured": ["Measured at 120 K: a = 6.690 Å, b = 8.377 Å, c = 10.973 Å and β = 103.30° (CrystEngComm, 2014; COD 7214029). The relaxed volume is 4.1% smaller. In the measured cell, the relaxed fractional coordinates put every atom but H within 0.05 Å of its measured place, and every H within 0.23 Å. A measured place of H is often rough, above all where it was found with X-rays, which hardly see H and put it too near the atom that it is bonded to.", "Measured: volume 10.69 Å³/atom (120 K, diffraction)."], "notes_on_the_results": {"notes": ["DFT reaches this structure both by itself and after a learned potential has taken the relaxation's first steps. No distortion of lower symmetry was looked for, except any that an order of spins or orbitals brings, so the crystal may be unstable against one.", "The strongest bonds, judged by their lengths, form separate C₂H₄N₃S and NO₃ groups, and the shortest contact between those is H–O at 1.71 Å. Between atoms other than H it is O–N at 2.73 Å.", "The relaxed crystal is itself among the listed phases, and the Materials Project or the COD lists a sample in its space group.", "No moments survive from a start with parallel spins.", "The band gap is direct, at the zone-boundary point k = (0.5, 0, 0). Here k is in the reciprocal axes of the conventional cell."]}, "run_times": {"relaxation_and_ground_state": ["The learned potential PET-MAD, first guess at the structure, which DFT may not use (56 atoms): 27 s on 4 vCPUs (AMD EPYC).", "r²SCAN+rVV10 single point, 2 runs (56 atoms, spin-polarised): 10 s (16 k-points) and 24 s (24 k-points) on 16 vCPUs.", "r²SCAN+rVV10 relaxation, 5 runs (56 atoms): from 11 s (12 k-points, 3 steps) to 27 s (16 k-points, 13 steps) on 16 vCPUs (AMD EPYC), summing to 86 s.", "r²SCAN+rVV10 single point with band energies, 3 runs (56 atoms, 24 k-points): from 9 s (bands at 18 k-points) to 27 s (bands at 68 k-points) on 16 vCPUs, summing to 58 s.", "Together these used 49 vCPU-minutes."]}}